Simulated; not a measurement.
{"formula": "RbGeH2", "space_group": "C2", "property": "band gap", "method": {"name": "HSE06, without phonons or spin–orbit coupling, but for the values that name the coupling", "program": "dft", "known_error": "In our tests on 150 semiconductors to which it gave 1 to 4 eV, HSE06 missed the measured gap by 0.3 eV on average, and was up to about 1 eV too narrow in ionic ones."}, "notes": ["HSE06's band edges were sought on its k-mesh, at points where the ground state's bands lie at or near their edges, and where its own levels pointed to a narrower gap. So a place that symmetry doesn't fix is usually taken from those bands, and is only rough.", "Coordinates of k are in the reciprocal axes of the conventional cell."], "structure": {"cell": {"a": 11.69, "b": 5.355, "c": 8.055, "beta": 131.05}, "sites": [["Rb", "4c", 0.2415, 0, 0.2436], ["Ge", "4c", -0.005, 0.4795, 0.8376], ["H", "4c", 0.013, 0.7692, 0.8089], ["H", "4c", 0.186, 0.4973, 0.3409]], "relaxed_in": "r²SCAN+rVV10", "starting_structure": "a calculated one from the Alexandria database"}, "values": {"band_gap_eV": 2.72, "gap_type": "indirect", "valence_top_at": "zone-boundary point k = (1, 0, −0.5)", "conduction_bottom_at": "near k = (0.29, 0, −0.44)", "least_direct_gap_eV": 2.82, "least_direct_gap_at": "near k = (0.33, 0.01, −0.43)", "band_gap_with_spin_orbit_eV": 2.72}, "ground_state": {"method": "r²SCAN+rVV10", "program": "dft", "energy_above_hull_meV_per_atom": 23, "band_gap_eV": 2.27, "magnetic_order": "none"}, "notes_on_the_results": {"notes": ["Spin–orbit coupling doesn't change the gap in r²SCAN on this structure, and so is taken not to change HSE06's."]}, "run_times": {"this_property": ["HSE06 single point with band energies (8 atoms, 45 k-points, bands at 7 k-points): 7 s on 16 vCPUs (Intel Xeon).", "r²SCAN single point, 2 runs (8 atoms): 7 s (45 k-points) and 12 s (240 k-points) on 4 vCPUs (Intel Xeon).", "r²SCAN single point with band energies, 3 runs (8 atoms, 45 k-points): from 6 s (bands at 45 k-points) to 11 s (bands at 65 k-points) on 4 vCPUs, summing to 28 s.", "r²SCAN+SOC single point with band energies (8 atoms, 45 k-points, with a search for the band edges over many further k-points): 17 s on 16 vCPUs (Intel Xeon).", "Together these used 9.5 vCPU-minutes.", "Of these, the runs added for a study of the band edges with spin–orbit coupling (methods run: r²SCAN, r²SCAN+SOC) used 7.7 vCPU-minutes.", "A calculation may also rest on runs that weren't added for it."]}}